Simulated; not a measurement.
{"material": "amorphous Ta₁O₁.₅₂N₀.₆₅ on GaN", "family": "amorphous insulators on GaN and silicon carbide", "design": {"channel": "GaN", "host": "Ta", "guest": null, "share": 0.2, "nitrogen": 0.3}, "what": "one periodic stack of amorphous Ta₁O₁.₅₂N₀.₆₅ and GaN(0001), with two interfaces", "formula": "Ga120Ta34H18N144O58", "method": "Quenched from the melt with the learned potential PET-MAD, and partly relaxed in r²SCAN with the channel's inner planes held. The barriers use this stack's line-up, HSE06 edges for the channel, and dielectric-dependent PBE0 edges for the vibrating glass. The channel is two mirrored halves, whose backs are capped with hydrogen and face each other across a gap.", "check_against_measurements": {"summary": "Barriers for holes were compared with 18 photoemission values from three groups, mostly of simple oxides on GaN. A change of insulator within one group's values was 0.63 eV off, against 1.03 eV for predicting no change, but among the metal oxides alone it was hardly better than predicting no change. Barriers for electrons failed the same check (1.6 eV off, no better than no change), and oxynitrides, the interface's own dipole and the other properties are unchecked.", "properties": {"barrier for holes": {"bar": "missed, with an error in a change of 0.63 eV, where 0.5 was allowed and predicting no change gives 1.03", "least_change_taken_as_resolved": "0.65 eV"}}, "failed": {"barrier for electrons": "an error in a change of 1.63 eV, against a bar of 0.50 and 1.60 for predicting no change"}}, "known_limit": "Against 12 measured cases on GaN and SiC, ten of this method's conduction edges were within about 0.8 eV, as often high as low. MgO's was about 3 eV too low, and that of an oxide of Al and Ti 1.5 eV too high. So a change in the barrier for electrons between insulators was no better than predicting none.", "caveats": ["By our own rule, a cell is partly crystallised if its cations' strongest Bragg peak is over half a perfect crystal's. Glassy ones have 0.15 to 0.4 of it, and some lie between.", "The hybrid's gaps of these glasses can miss those of real films by about 2 eV either way. Silica's is 9.9 eV against a measured 8.9 (Afanas'ev and Stesmans, 2000), and MgO's barriers on GaN are 2.3 eV for holes and 0.1 for electrons, against a measured 1.2 and 2.8 (Supardan and colleagues, 2019)."], "against_photoemission": "This very pair wasn't compared. In the check's Ta₂O₅ on GaN, the insulator's conduction edge over the channel's valence edge is 0.78 eV above one group's measured value, and the barrier for holes is 0.44 eV above one group's measured value. Nitrogen moves the valence edge, and this design may miss by another amount.", "quench_ps": 13.8, "partly_crystallised": false, "strongest_bragg_peak_of_the_cations": 0.234, "barriers_ev": {"electrons": 0.656, "holes": 0.003}, "r2scan_gap_at_one_k_point_ev": 1.735, "largest_force_left_ev_angstrom": 0.07, "structure_from_learned_potential": {"lattice_angstrom": [[9.567, 5.524, 0.0], [-9.567, 5.524, 0.0], [0.0, 0.0, 46.541]], "sites_fractional": [["Ga", 0.9978, 0.4956, 0.6033], ["Ga", 0.1712, 0.8343, 0.6021], ["Ga", 0.0011, 0.999, 0.6006], ["Ga", 0.1693, 0.3365, 0.6012], ["Ga", 0.3365, 0.6707, 0.6028], ["Ga", 0.3358, 0.1734, 0.6035], ["Ga", 0.5027, 0.5027, 0.6039], ["Ga", 0.6711, 0.8368, 0.6035], ["Ga", 0.5047, 0.0038, 0.6044], ["Ga", 0.6652, 0.3299, 0.601], ["Ga", 0.8342, 0.6609, 0.6028], ["Ga", 0.8354, 0.1677, 0.5996], ["N", 0.1656, 0.6647, 0.59], ["N", 0.3371, 0.0046, 0.5898], ["N", 0.1681, 0.169, 0.5884], ["N", 0.3373, 0.5047, 0.5894], ["N", 0.5026, 0.8363, 0.5891], ["N", 0.5004, 0.3373, 0.5889], ["N", 0.6697, 0.6678, 0.59], ["N", 0.836, 0.9994, 0.5879], ["N", 0.6667, 0.1647, 0.5877], ["N", 0.8336, 0.4951, 0.5882], ["N", 0.0013, 0.829, 0.589], ["N", 0.0034, 0.3356, 0.5878], ["Ga", 0.1663, 0.666, 0.5474], ["Ga", 0.3346, 0.0012, 0.5475], ["Ga", 0.1673, 0.1672, 0.5468], ["Ga", 0.3344, 0.5011, 0.5472], ["Ga", 0.5006, 0.8343, 0.5474], ["Ga", 0.4997, 0.3341, 0.5471], ["Ga", 0.6669, 0.6667, 0.5477], ["Ga", 0.8332, 0.9992, 0.5464], ["Ga", 0.6658, 0.1659, 0.5464], ["Ga", 0.8336, 0.4992, 0.5468], ["Ga", 1.0, 0.832, 0.547], ["Ga", 0.0007, 0.3342, 0.5464], ["N", 0.0, 0.5, 0.5333], ["N", 0.1667, 0.8333, 0.5333], ["N", 0.0, 0.0, 0.5333], ["N", 0.1667, 0.3333, 0.5333], ["N", 0.3333, 0.6667, 0.5333], ["N", 0.3333, 0.1667, 0.5333], ["N", 0.5, 0.5, 0.5333], ["N", 0.6667, 0.8333, 0.5333], ["N", 0.5, 0.0, 0.5333], ["N", 0.6667, 0.3333, 0.5333], ["N", 0.8333, 0.6667, 0.5333], ["N", 0.8333, 0.1667, 0.5333], ["Ga", 0.0, 0.5, 0.4912], ["Ga", 0.1667, 0.8333, 0.4912], ["Ga", 0.0, 0.0, 0.4912], ["Ga", 0.1667, 0.3333, 0.4912], ["Ga", 0.3333, 0.6667, 0.4912], ["Ga", 0.3333, 0.1667, 0.4912], ["Ga", 0.5, 0.5, 0.4912], ["Ga", 0.6667, 0.8333, 0.4912], ["Ga", 0.5, 0.0, 0.4912], ["Ga", 0.6667, 0.3333, 0.4912], ["Ga", 0.8333, 0.6667, 0.4912], ["Ga", 0.8333, 0.1667, 0.4912], ["N", 0.1667, 0.6667, 0.4775], ["N", 0.3333, 1.0, 0.4775], ["N", 0.1667, 0.1667, 0.4775], ["N", 0.3333, 0.5, 0.4775], ["N", 0.5, 0.8333, 0.4775], ["N", 0.5, 0.3333, 0.4775], ["N", 0.6667, 0.6667, 0.4775], ["N", 0.8333, 1.0, 0.4775], ["N", 0.6667, 0.1667, 0.4775], ["N", 0.8333, 0.5, 0.4775], ["N", 0.0, 0.8333, 0.4775], ["N", 1.0, 0.3333, 0.4775], ["Ga", 0.1667, 0.6667, 0.4354], ["Ga", 0.3333, 1.0, 0.4354], ["Ga", 0.1667, 0.1667, 0.4354], ["Ga", 0.3333, 0.5, 0.4354], ["Ga", 0.5, 0.8333, 0.4354], ["Ga", 0.5, 0.3333, 0.4354], ["Ga", 0.6667, 0.6667, 0.4354], ["Ga", 0.8333, 1.0, 0.4354], ["Ga", 0.6667, 0.1667, 0.4354], ["Ga", 0.8333, 0.5, 0.4354], ["Ga", 0.0, 0.8333, 0.4354], ["Ga", 1.0, 0.3333, 0.4354], ["N", 0.0, 0.5, 0.4217], ["N", 0.1667, 0.8333, 0.4217], ["N", 0.0, 0.0, 0.4217], ["N", 0.1667, 0.3333, 0.4217], ["N", 0.3333, 0.6667, 0.4217], ["N", 0.3333, 0.1667, 0.4217], ["N", 0.5, 0.5, 0.4217], ["N", 0.6667, 0.8333, 0.4217], ["N", 0.5, 0.0, 0.4217], ["N", 0.6667, 0.3333, 0.4217], ["N", 0.8333, 0.6667, 0.4217], ["N", 0.8333, 0.1667, 0.4217], ["Ga", 0.0, 0.5, 0.3796], ["Ga", 0.1667, 0.8333, 0.3796], ["Ga", 0.0, 0.0, 0.3796], ["Ga", 0.1667, 0.3333, 0.3796], ["Ga", 0.3333, 0.6667, 0.3796], ["Ga", 0.3333, 0.1667, 0.3796], ["Ga", 0.5, 0.5, 0.3796], ["Ga", 0.6667, 0.8333, 0.3796], ["Ga", 0.5, 0.0, 0.3796], ["Ga", 0.6667, 0.3333, 0.3796], ["Ga", 0.8333, 0.6667, 0.3796], ["Ga", 0.8333, 0.1667, 0.3796], ["N", 0.1667, 0.6667, 0.3659], ["N", 0.3333, 1.0, 0.3659], ["N", 0.1667, 0.1667, 0.3659], ["N", 0.3333, 0.5, 0.3659], ["N", 0.5, 0.8333, 0.3659], ["N", 0.5, 0.3333, 0.3659], ["N", 0.6667, 0.6667, 0.3659], ["N", 0.8333, 1.0, 0.3659], ["N", 0.6667, 0.1667, 0.3659], ["N", 0.8333, 0.5, 0.3659], ["N", 0.0, 0.8333, 0.3659], ["N", 1.0, 0.3333, 0.3659], ["H", 0.3333, 1.0, 0.344], ["H", 0.1667, 0.1667, 0.344], ["H", 0.3333, 0.5, 0.344], ["H", 0.5, 0.8333, 0.344], ["H", 0.6667, 0.6667, 0.344], ["H", 0.6667, 0.1667, 0.344], ["H", 0.8333, 0.5, 0.344], ["H", 0.0, 0.8333, 0.344], ["H", 1.0, 0.3333, 0.344], ["Ga", 0.9994, 0.5022, 0.9995], ["Ga", 0.1685, 0.8397, 0.0003], ["Ga", 0.0032, 0.0068, 0.9984], ["Ga", 0.1696, 0.3371, 0.0004], ["Ga", 0.3369, 0.6721, 0.0073], ["Ga", 0.337, 0.1738, 0.9991], ["Ga", 0.5066, 0.5067, 0.0009], ["Ga", 0.6718, 0.84, 0.9987], ["Ga", 0.5048, 0.0066, 0.999], ["Ga", 0.6724, 0.3411, 0.996], ["Ga", 0.8382, 0.6717, 0.0017], ["Ga", 0.8372, 0.1706, 0.0012], ["N", 0.1679, 0.6711, 0.0131], ["N", 0.3378, 0.0059, 0.0131], ["N", 0.1706, 0.1716, 0.014], ["N", 0.3365, 0.5044, 0.0143], ["N", 0.502, 0.84, 0.0142], ["N", 0.5057, 0.3382, 0.0131], ["N", 0.6703, 0.6734, 0.0136], ["N", 0.8383, 0.0044, 0.0142], ["N", 0.6703, 0.1735, 0.0127], ["N", 0.8341, 0.5016, 0.0143], ["N", 0.0035, 0.8408, 0.014], ["N", 0.0053, 0.3399, 0.0139], ["Ga", 0.1648, 0.667, 0.0563], ["Ga", 0.3344, 0.0013, 0.0553], ["Ga", 0.1669, 0.1664, 0.0556], ["Ga", 0.3335, 0.4986, 0.0567], ["Ga", 0.5025, 0.8364, 0.0565], ["Ga", 0.5015, 0.3333, 0.0551], ["Ga", 0.6673, 0.668, 0.0557], ["Ga", 0.8347, 0.0005, 0.0556], ["Ga", 0.6673, 0.1686, 0.055], ["Ga", 0.8322, 0.4989, 0.0556], ["Ga", 0.0003, 0.835, 0.0557], ["Ga", 0.0008, 0.3342, 0.0557], ["N", 0.0, 0.5, 0.0696], ["N", 0.1667, 0.8333, 0.0696], ["N", 0.0, 0.0, 0.0696], ["N", 0.1667, 0.3333, 0.0696], ["N", 0.3333, 0.6667, 0.0696], ["N", 0.3333, 0.1667, 0.0696], ["N", 0.5, 0.5, 0.0696], ["N", 0.6667, 0.8333, 0.0696], ["N", 0.5, 0.0, 0.0696], ["N", 0.6667, 0.3333, 0.0696], ["N", 0.8333, 0.6667, 0.0696], ["N", 0.8333, 0.1667, 0.0696], ["Ga", 0.0, 0.5, 0.1116], ["Ga", 0.1667, 0.8333, 0.1116], ["Ga", 0.0, 0.0, 0.1116], ["Ga", 0.1667, 0.3333, 0.1116], ["Ga", 0.3333, 0.6667, 0.1116], ["Ga", 0.3333, 0.1667, 0.1116], ["Ga", 0.5, 0.5, 0.1116], ["Ga", 0.6667, 0.8333, 0.1116], ["Ga", 0.5, 0.0, 0.1116], ["Ga", 0.6667, 0.3333, 0.1116], ["Ga", 0.8333, 0.6667, 0.1116], ["Ga", 0.8333, 0.1667, 0.1116], ["N", 0.1667, 0.6667, 0.1254], ["N", 0.3333, 1.0, 0.1254], ["N", 0.1667, 0.1667, 0.1254], ["N", 0.3333, 0.5, 0.1254], ["N", 0.5, 0.8333, 0.1254], ["N", 0.5, 0.3333, 0.1254], ["N", 0.6667, 0.6667, 0.1254], ["N", 0.8333, 1.0, 0.1254], ["N", 0.6667, 0.1667, 0.1254], ["N", 0.8333, 0.5, 0.1254], ["N", 0.0, 0.8333, 0.1254], ["N", 1.0, 0.3333, 0.1254], ["Ga", 0.1667, 0.6667, 0.1674], ["Ga", 0.3333, 1.0, 0.1674], ["Ga", 0.1667, 0.1667, 0.1674], ["Ga", 0.3333, 0.5, 0.1674], ["Ga", 0.5, 0.8333, 0.1674], ["Ga", 0.5, 0.3333, 0.1674], ["Ga", 0.6667, 0.6667, 0.1674], ["Ga", 0.8333, 1.0, 0.1674], ["Ga", 0.6667, 0.1667, 0.1674], ["Ga", 0.8333, 0.5, 0.1674], ["Ga", 0.0, 0.8333, 0.1674], ["Ga", 1.0, 0.3333, 0.1674], ["N", 0.0, 0.5, 0.1812], ["N", 0.1667, 0.8333, 0.1812], ["N", 0.0, 0.0, 0.1812], ["N", 0.1667, 0.3333, 0.1812], ["N", 0.3333, 0.6667, 0.1812], ["N", 0.3333, 0.1667, 0.1812], ["N", 0.5, 0.5, 0.1812], ["N", 0.6667, 0.8333, 0.1812], ["N", 0.5, 0.0, 0.1812], ["N", 0.6667, 0.3333, 0.1812], ["N", 0.8333, 0.6667, 0.1812], ["N", 0.8333, 0.1667, 0.1812], ["Ga", 0.0, 0.5, 0.2232], ["Ga", 0.1667, 0.8333, 0.2232], ["Ga", 0.0, 0.0, 0.2232], ["Ga", 0.1667, 0.3333, 0.2232], ["Ga", 0.3333, 0.6667, 0.2232], ["Ga", 0.3333, 0.1667, 0.2232], ["Ga", 0.5, 0.5, 0.2232], ["Ga", 0.6667, 0.8333, 0.2232], ["Ga", 0.5, 0.0, 0.2232], ["Ga", 0.6667, 0.3333, 0.2232], ["Ga", 0.8333, 0.6667, 0.2232], ["Ga", 0.8333, 0.1667, 0.2232], ["N", 0.1667, 0.6667, 0.237], ["N", 0.3333, 1.0, 0.237], ["N", 0.1667, 0.1667, 0.237], ["N", 0.3333, 0.5, 0.237], ["N", 0.5, 0.8333, 0.237], ["N", 0.5, 0.3333, 0.237], ["N", 0.6667, 0.6667, 0.237], ["N", 0.8333, 1.0, 0.237], ["N", 0.6667, 0.1667, 0.237], ["N", 0.8333, 0.5, 0.237], ["N", 0.0, 0.8333, 0.237], ["N", 1.0, 0.3333, 0.237], ["H", 0.3333, 1.0, 0.2589], ["H", 0.1667, 0.1667, 0.2589], ["H", 0.3333, 0.5, 0.2589], ["H", 0.5, 0.8333, 0.2589], ["H", 0.6667, 0.6667, 0.2589], ["H", 0.6667, 0.1667, 0.2589], ["H", 0.8333, 0.5, 0.2589], ["H", 0.0, 0.8333, 0.2589], ["H", 1.0, 0.3333, 0.2589], ["Ta", 0.3645, 0.8432, 0.6682], ["O", 0.8313, 0.6106, 0.6405], ["O", 0.6782, 0.4022, 0.858], ["O", 0.139, 0.2716, 0.6892], ["Ta", 0.8489, 0.5277, 0.9394], ["O", 0.9242, 0.5576, 0.793], ["O", 0.9697, 0.2296, 0.7409], ["Ta", 0.4659, 0.6869, 0.8815], ["Ta", 0.2406, 0.756, 0.7423], ["O", 0.4187, 0.0838, 0.7489], ["O", 0.4897, 0.3331, 0.9109], ["O", 0.3419, 0.7036, 0.6425], ["O", 0.8226, 0.3923, 0.7405], ["O", 0.0293, 0.9841, 0.6391], ["O", 0.9373, 0.3208, 0.7912], ["N", 0.3377, 0.1823, 0.9576], ["Ta", 0.8624, 0.5202, 0.6711], ["O", 0.3929, 0.178, 0.8599], ["O", 0.0639, 0.1285, 0.8009], ["O", 0.8296, 0.0409, 0.9139], ["O", 0.8654, 0.1847, 0.962], ["O", 0.2718, 0.7424, 0.7024], ["O", 0.1684, 0.3519, 0.6413], ["N", 0.3975, 0.2613, 0.6975], ["O", 0.986, 0.512, 0.9606], ["O", 0.6252, 0.1409, 0.9095], ["Ta", 0.2865, 0.0962, 0.7233], ["N", 0.1229, 0.5808, 0.7578], ["Ta", 0.0936, 0.6286, 0.8716], ["O", 0.7003, 0.5578, 0.8041], ["O", 0.8095, 0.0757, 0.8227], ["O", 0.8258, 0.6511, 0.7472], ["N", 0.9089, 0.6824, 0.8542], ["Ta", 0.6913, 0.0167, 0.6643], ["Ta", 0.7629, 0.1758, 0.7962], ["O", 0.8979, 0.9304, 0.7333], ["Ta", 0.9689, 0.7993, 0.7231], ["O", 0.4756, 0.7969, 0.8474], ["Ta", 0.5394, 0.213, 0.6736], ["N", 0.3287, 0.0472, 0.9109], ["O", 0.0275, 0.3435, 0.9135], ["Ta", 0.6392, 0.9712, 0.9318], ["N", 0.1992, 0.1865, 0.7449], ["Ta", 0.8029, 0.2249, 0.7219], ["N", 0.2379, 0.5777, 0.8766], ["N", 0.0488, 0.9036, 0.9011], ["O", 0.1744, 0.223, 0.9113], ["Ta", 0.2294, 0.2643, 0.7831], ["O", 0.8515, 0.6632, 0.9628], ["O", 0.5196, 0.0244, 0.8038], ["Ta", 0.4983, 0.1822, 0.7837], ["Ta", 0.3289, 0.359, 0.6725], ["Ta", 0.0941, 0.5134, 0.7957], ["N", 0.9949, 0.4952, 0.8402], ["Ta", 0.5198, 0.1804, 0.9334], ["O", 0.7064, 0.1217, 0.7573], ["Ta", 0.3466, 0.3502, 0.9396], ["O", 0.4211, 0.4396, 0.7809], ["N", 0.675, 0.8501, 0.6438], ["N", 0.0265, 0.0353, 0.9575], ["N", 0.6549, 0.8727, 0.9611], ["N", 0.1052, 0.0039, 0.6983], ["Ta", 0.7647, 0.4812, 0.7661], ["O", 0.2498, 0.6892, 0.8124], ["Ta", 0.9833, 0.0871, 0.8395], ["Ta", 0.5297, 0.5557, 0.8093], ["O", 0.9243, 0.3802, 0.6918], ["Ta", 0.8354, 0.5162, 0.8326], ["O", 0.3968, 0.8196, 0.7661], ["O", 0.2065, 0.8574, 0.6434], ["O", 0.184, 0.3354, 0.9602], ["O", 0.5295, 0.8403, 0.687], ["N", 0.1489, 0.8682, 0.7411], ["Ta", 0.9825, 0.1637, 0.9365], ["O", 0.07, 0.2646, 0.8574], ["N", 0.9661, 0.6792, 0.6938], ["O", 0.4762, 0.4935, 0.9618], ["O", 0.1932, 0.4126, 0.7937], ["O", 0.1677, 0.8581, 0.9608], ["N", 0.867, 0.1154, 0.6921], ["O", 0.2126, 0.8259, 0.8629], ["O", 0.703, 0.704, 0.6925], ["O", 0.5719, 0.3478, 0.7598], ["N", 0.326, 0.1879, 0.6449], ["Ta", 0.5012, 0.3596, 0.8697], ["O", 0.9809, 0.4642, 0.6435], ["Ta", 0.1693, 0.3841, 0.8888], ["O", 0.5195, 0.0344, 0.9587], ["N", 0.6444, 0.1429, 0.6951], ["Ta", 0.9913, 0.2944, 0.6642], ["O", 0.6459, 0.6993, 0.8783], ["O", 0.6338, 0.2961, 0.6394], ["N", 0.842, 0.166, 0.6398], ["O", 0.8667, 0.926, 0.8598], ["O", 0.3474, 0.191, 0.7988], ["Ta", 0.1815, 0.0083, 0.66], ["Ta", 0.0075, 0.1104, 0.7189], ["O", 0.1318, 0.0525, 0.8482], ["Ta", 0.2198, 0.9904, 0.8762], ["N", 0.6899, 0.3019, 0.8021], ["Ta", 0.5656, 0.6886, 0.6716], ["O", 0.3944, 0.5314, 0.6908], ["O", 0.9911, 0.5729, 0.9048], ["N", 0.4498, 0.4692, 0.8447], ["N", 0.6795, 0.354, 0.9536], ["O", 0.488, 0.5087, 0.6445], ["N", 0.5201, 0.0137, 0.6462], ["N", 0.5047, 0.8188, 0.9085], ["O", 0.6836, 0.4047, 0.6876], ["Ta", 0.8513, 0.766, 0.8832], ["O", 0.3693, 0.4786, 0.9038], ["Ta", 0.1626, 0.9909, 0.938], ["Ta", 0.4394, 0.8207, 0.8084], ["O", 0.5419, 0.729, 0.7991], ["O", 0.7883, 0.6167, 0.9094], ["O", 0.3493, 0.0113, 0.687]]}, "structure_after_r2scan": {"lattice_angstrom": [[9.567, 5.524, 0.0], [-9.567, 5.524, 0.0], [0.0, 0.0, 46.541]], "sites_fractional": [["Ga", 0.9956, 0.4923, 0.6036], ["Ga", 0.1685, 0.8313, 0.6024], ["Ga", 0.0001, 0.9967, 0.6008], ["Ga", 0.1671, 0.3339, 0.6014], ["Ga", 0.3344, 0.668, 0.6027], ["Ga", 0.3339, 0.1702, 0.6038], ["Ga", 0.5005, 0.4998, 0.6042], ["Ga", 0.6689, 0.8335, 0.6038], ["Ga", 0.5022, 0.0007, 0.6049], ["Ga", 0.6635, 0.3271, 0.6018], ["Ga", 0.8316, 0.6571, 0.6033], ["Ga", 0.8326, 0.1643, 0.5999], ["N", 0.1632, 0.6619, 0.5901], ["N", 0.3346, 0.0012, 0.5899], ["N", 0.1668, 0.167, 0.5885], ["N", 0.3354, 0.5019, 0.5895], ["N", 0.5009, 0.8338, 0.5893], ["N", 0.4993, 0.3348, 0.5893], ["N", 0.6677, 0.6647, 0.5902], ["N", 0.8344, 0.9966, 0.5882], ["N", 0.6643, 0.1622, 0.5879], ["N", 0.8319, 0.4922, 0.5884], ["N", 0.9988, 0.8259, 0.5894], ["N", 0.0011, 0.3324, 0.588], ["Ga", 0.1659, 0.6657, 0.5475], ["Ga", 0.3345, 0.0008, 0.5477], ["Ga", 0.1672, 0.167, 0.5469], ["Ga", 0.3342, 0.5007, 0.5473], ["Ga", 0.5006, 0.8343, 0.5476], ["Ga", 0.4997, 0.3338, 0.5473], ["Ga", 0.6667, 0.6664, 0.5478], ["Ga", 0.8331, 0.999, 0.5466], ["Ga", 0.6655, 0.1656, 0.5467], ["Ga", 0.8333, 0.4988, 0.547], ["Ga", 0.9996, 0.8316, 0.5472], ["Ga", 0.0004, 0.3338, 0.5466], ["N", 0.0, 0.5, 0.5333], ["N", 0.1667, 0.8333, 0.5333], ["N", 0.0, 0.0, 0.5333], ["N", 0.1667, 0.3333, 0.5333], ["N", 0.3333, 0.6667, 0.5333], ["N", 0.3333, 0.1667, 0.5333], ["N", 0.5, 0.5, 0.5333], ["N", 0.6667, 0.8333, 0.5333], ["N", 0.5, 0.0, 0.5333], ["N", 0.6667, 0.3333, 0.5333], ["N", 0.8333, 0.6667, 0.5333], ["N", 0.8333, 0.1667, 0.5333], ["Ga", 0.0, 0.5, 0.4912], ["Ga", 0.1667, 0.8333, 0.4912], ["Ga", 0.0, 0.0, 0.4912], ["Ga", 0.1667, 0.3333, 0.4912], ["Ga", 0.3333, 0.6667, 0.4912], ["Ga", 0.3333, 0.1667, 0.4912], ["Ga", 0.5, 0.5, 0.4912], ["Ga", 0.6667, 0.8333, 0.4912], ["Ga", 0.5, 0.0, 0.4912], ["Ga", 0.6667, 0.3333, 0.4912], ["Ga", 0.8333, 0.6667, 0.4912], ["Ga", 0.8333, 0.1667, 0.4912], ["N", 0.1667, 0.6667, 0.4775], ["N", 0.3333, 1.0, 0.4775], ["N", 0.1667, 0.1667, 0.4775], ["N", 0.3333, 0.5, 0.4775], ["N", 0.5, 0.8333, 0.4775], ["N", 0.5, 0.3333, 0.4775], ["N", 0.6667, 0.6667, 0.4775], ["N", 0.8333, 1.0, 0.4775], ["N", 0.6667, 0.1667, 0.4775], ["N", 0.8333, 0.5, 0.4775], ["N", 0.0, 0.8333, 0.4775], ["N", 1.0, 0.3333, 0.4775], ["Ga", 0.1667, 0.6667, 0.4354], ["Ga", 0.3333, 1.0, 0.4354], ["Ga", 0.1667, 0.1667, 0.4354], ["Ga", 0.3333, 0.5, 0.4354], ["Ga", 0.5, 0.8333, 0.4354], ["Ga", 0.5, 0.3333, 0.4354], ["Ga", 0.6667, 0.6667, 0.4354], ["Ga", 0.8333, 1.0, 0.4354], ["Ga", 0.6667, 0.1667, 0.4354], ["Ga", 0.8333, 0.5, 0.4354], ["Ga", 0.0, 0.8333, 0.4354], ["Ga", 1.0, 0.3333, 0.4354], ["N", 0.0, 0.5, 0.4217], ["N", 0.1667, 0.8333, 0.4217], ["N", 0.0, 0.0, 0.4217], ["N", 0.1667, 0.3333, 0.4217], ["N", 0.3333, 0.6667, 0.4217], ["N", 0.3333, 0.1667, 0.4217], ["N", 0.5, 0.5, 0.4217], ["N", 0.6667, 0.8333, 0.4217], ["N", 0.5, 0.0, 0.4217], ["N", 0.6667, 0.3333, 0.4217], ["N", 0.8333, 0.6667, 0.4217], ["N", 0.8333, 0.1667, 0.4217], ["Ga", 0.0, 0.5, 0.3796], ["Ga", 0.1667, 0.8333, 0.3796], ["Ga", 0.0, 0.0, 0.3796], ["Ga", 0.1667, 0.3333, 0.3796], ["Ga", 0.3333, 0.6667, 0.3796], ["Ga", 0.3333, 0.1667, 0.3796], ["Ga", 0.5, 0.5, 0.3796], ["Ga", 0.6667, 0.8333, 0.3796], ["Ga", 0.5, 0.0, 0.3796], ["Ga", 0.6667, 0.3333, 0.3796], ["Ga", 0.8333, 0.6667, 0.3796], ["Ga", 0.8333, 0.1667, 0.3796], ["N", 0.1667, 0.6667, 0.3659], ["N", 0.3333, 1.0, 0.3659], ["N", 0.1667, 0.1667, 0.3659], ["N", 0.3333, 0.5, 0.3659], ["N", 0.5, 0.8333, 0.3659], ["N", 0.5, 0.3333, 0.3659], ["N", 0.6667, 0.6667, 0.3659], ["N", 0.8333, 1.0, 0.3659], ["N", 0.6667, 0.1667, 0.3659], ["N", 0.8333, 0.5, 0.3659], ["N", 0.0, 0.8333, 0.3659], ["N", 1.0, 0.3333, 0.3659], ["H", 0.3333, 1.0, 0.344], ["H", 0.1667, 0.1667, 0.344], ["H", 0.3333, 0.5, 0.344], ["H", 0.5, 0.8333, 0.344], ["H", 0.6667, 0.6667, 0.344], ["H", 0.6667, 0.1667, 0.344], ["H", 0.8333, 0.5, 0.344], ["H", 0.0, 0.8333, 0.344], ["H", 1.0, 0.3333, 0.344], ["Ga", 0.9958, 0.4992, 0.9994], ["Ga", 0.1648, 0.8366, 0.0005], ["Ga", 0.9994, 0.003, 0.9988], ["Ga", 0.1658, 0.3339, 0.9999], ["Ga", 0.3342, 0.6697, 0.0066], ["Ga", 0.3327, 0.1699, 0.9993], ["Ga", 0.5023, 0.5028, 0.0004], ["Ga", 0.6671, 0.8365, 0.9986], ["Ga", 0.5006, 0.0031, 0.9988], ["Ga", 0.6679, 0.3358, 0.9959], ["Ga", 0.8342, 0.6671, 0.0019], ["Ga", 0.8345, 0.1683, 0.0019], ["N", 0.165, 0.6684, 0.0131], ["N", 0.3343, 0.0027, 0.0132], ["N", 0.167, 0.169, 0.0141], ["N", 0.3332, 0.5018, 0.014], ["N", 0.4987, 0.8378, 0.0143], ["N", 0.5022, 0.3351, 0.013], ["N", 0.6663, 0.6697, 0.0135], ["N", 0.834, 0.0007, 0.0142], ["N", 0.6664, 0.1692, 0.0128], ["N", 0.8303, 0.4972, 0.0145], ["N", 0.9997, 0.837, 0.0142], ["N", 0.003, 0.3378, 0.0141], ["Ga", 0.1645, 0.6667, 0.0561], ["Ga", 0.3341, 0.001, 0.0552], ["Ga", 0.1666, 0.1664, 0.0555], ["Ga", 0.3331, 0.4983, 0.0564], ["Ga", 0.5019, 0.8361, 0.0563], ["Ga", 0.5011, 0.333, 0.0549], ["Ga", 0.6667, 0.6674, 0.0555], ["Ga", 0.8341, 0.9999, 0.0556], ["Ga", 0.6665, 0.1679, 0.055], ["Ga", 0.8318, 0.4983, 0.0556], ["Ga", 0.9997, 0.8345, 0.0558], ["Ga", 0.0008, 0.3342, 0.0557], ["N", 0.0, 0.5, 0.0696], ["N", 0.1667, 0.8333, 0.0696], ["N", 0.0, 0.0, 0.0696], ["N", 0.1667, 0.3333, 0.0696], ["N", 0.3333, 0.6667, 0.0696], ["N", 0.3333, 0.1667, 0.0696], ["N", 0.5, 0.5, 0.0696], ["N", 0.6667, 0.8333, 0.0696], ["N", 0.5, 0.0, 0.0696], ["N", 0.6667, 0.3333, 0.0696], ["N", 0.8333, 0.6667, 0.0696], ["N", 0.8333, 0.1667, 0.0696], ["Ga", 0.0, 0.5, 0.1116], ["Ga", 0.1667, 0.8333, 0.1116], ["Ga", 0.0, 0.0, 0.1116], ["Ga", 0.1667, 0.3333, 0.1116], ["Ga", 0.3333, 0.6667, 0.1116], ["Ga", 0.3333, 0.1667, 0.1116], ["Ga", 0.5, 0.5, 0.1116], ["Ga", 0.6667, 0.8333, 0.1116], ["Ga", 0.5, 0.0, 0.1116], ["Ga", 0.6667, 0.3333, 0.1116], ["Ga", 0.8333, 0.6667, 0.1116], ["Ga", 0.8333, 0.1667, 0.1116], ["N", 0.1667, 0.6667, 0.1254], ["N", 0.3333, 1.0, 0.1254], ["N", 0.1667, 0.1667, 0.1254], ["N", 0.3333, 0.5, 0.1254], ["N", 0.5, 0.8333, 0.1254], ["N", 0.5, 0.3333, 0.1254], ["N", 0.6667, 0.6667, 0.1254], ["N", 0.8333, 1.0, 0.1254], ["N", 0.6667, 0.1667, 0.1254], ["N", 0.8333, 0.5, 0.1254], ["N", 0.0, 0.8333, 0.1254], ["N", 1.0, 0.3333, 0.1254], ["Ga", 0.1667, 0.6667, 0.1674], ["Ga", 0.3333, 1.0, 0.1674], ["Ga", 0.1667, 0.1667, 0.1674], ["Ga", 0.3333, 0.5, 0.1674], ["Ga", 0.5, 0.8333, 0.1674], ["Ga", 0.5, 0.3333, 0.1674], ["Ga", 0.6667, 0.6667, 0.1674], ["Ga", 0.8333, 1.0, 0.1674], ["Ga", 0.6667, 0.1667, 0.1674], ["Ga", 0.8333, 0.5, 0.1674], ["Ga", 0.0, 0.8333, 0.1674], ["Ga", 1.0, 0.3333, 0.1674], ["N", 0.0, 0.5, 0.1812], ["N", 0.1667, 0.8333, 0.1812], ["N", 0.0, 0.0, 0.1812], ["N", 0.1667, 0.3333, 0.1812], ["N", 0.3333, 0.6667, 0.1812], ["N", 0.3333, 0.1667, 0.1812], ["N", 0.5, 0.5, 0.1812], ["N", 0.6667, 0.8333, 0.1812], ["N", 0.5, 0.0, 0.1812], ["N", 0.6667, 0.3333, 0.1812], ["N", 0.8333, 0.6667, 0.1812], ["N", 0.8333, 0.1667, 0.1812], ["Ga", 0.0, 0.5, 0.2232], ["Ga", 0.1667, 0.8333, 0.2232], ["Ga", 0.0, 0.0, 0.2232], ["Ga", 0.1667, 0.3333, 0.2232], ["Ga", 0.3333, 0.6667, 0.2232], ["Ga", 0.3333, 0.1667, 0.2232], ["Ga", 0.5, 0.5, 0.2232], ["Ga", 0.6667, 0.8333, 0.2232], ["Ga", 0.5, 0.0, 0.2232], ["Ga", 0.6667, 0.3333, 0.2232], ["Ga", 0.8333, 0.6667, 0.2232], ["Ga", 0.8333, 0.1667, 0.2232], ["N", 0.1667, 0.6667, 0.237], ["N", 0.3333, 1.0, 0.237], ["N", 0.1667, 0.1667, 0.237], ["N", 0.3333, 0.5, 0.237], ["N", 0.5, 0.8333, 0.237], ["N", 0.5, 0.3333, 0.237], ["N", 0.6667, 0.6667, 0.237], ["N", 0.8333, 1.0, 0.237], ["N", 0.6667, 0.1667, 0.237], ["N", 0.8333, 0.5, 0.237], ["N", 0.0, 0.8333, 0.237], ["N", 1.0, 0.3333, 0.237], ["H", 0.3333, 1.0, 0.2589], ["H", 0.1667, 0.1667, 0.2589], ["H", 0.3333, 0.5, 0.2589], ["H", 0.5, 0.8333, 0.2589], ["H", 0.6667, 0.6667, 0.2589], ["H", 0.6667, 0.1667, 0.2589], ["H", 0.8333, 0.5, 0.2589], ["H", 0.0, 0.8333, 0.2589], ["H", 1.0, 0.3333, 0.2589], ["Ta", 0.3553, 0.8321, 0.6686], ["O", 0.8202, 0.601, 0.6409], ["O", 0.642, 0.3906, 0.8582], ["O", 0.1285, 0.2599, 0.6893], ["Ta", 0.8372, 0.5145, 0.9398], ["O", 0.8985, 0.537, 0.7938], ["O", 0.956, 0.2162, 0.7411], ["Ta", 0.444, 0.6681, 0.8789], ["Ta", 0.2141, 0.7317, 0.741], ["O", 0.3976, 0.0669, 0.7502], ["O", 0.4843, 0.3236, 0.9125], ["O", 0.3347, 0.6956, 0.6424], ["O", 0.7999, 0.3738, 0.7412], ["O", 0.0306, 0.9847, 0.6394], ["O", 0.9094, 0.3003, 0.7923], ["N", 0.3287, 0.1724, 0.9579], ["Ta", 0.846, 0.5021, 0.6707], ["O", 0.3468, 0.1895, 0.8635], ["O", 0.0407, 0.1065, 0.7997], ["O", 0.8105, 0.0231, 0.9155], ["O", 0.8652, 0.1823, 0.9631], ["O", 0.2563, 0.7238, 0.7013], ["O", 0.1626, 0.345, 0.6416], ["N", 0.381, 0.244, 0.698], ["O", 0.9796, 0.5057, 0.9607], ["O", 0.6109, 0.1209, 0.909], ["Ta", 0.2697, 0.0796, 0.724], ["N", 0.0964, 0.5591, 0.7577], ["Ta", 0.074, 0.6102, 0.8709], ["O", 0.6766, 0.5411, 0.8034], ["O", 0.7844, 0.0503, 0.8221], ["O", 0.8095, 0.6371, 0.747], ["N", 0.8828, 0.6633, 0.8543], ["Ta", 0.685, 0.0081, 0.665], ["Ta", 0.7361, 0.1521, 0.7962], ["O", 0.8829, 0.9173, 0.7339], ["Ta", 0.9508, 0.7834, 0.7219], ["O", 0.4539, 0.7834, 0.8469], ["Ta", 0.5313, 0.2013, 0.6736], ["N", 0.3161, 0.0385, 0.9103], ["O", 0.0098, 0.3214, 0.9117], ["Ta", 0.6161, 0.9475, 0.9311], ["N", 0.1818, 0.1694, 0.7448], ["Ta", 0.7918, 0.2133, 0.723], ["N", 0.2172, 0.5549, 0.8773], ["N", 0.0346, 0.8922, 0.9015], ["O", 0.1603, 0.2078, 0.9122], ["Ta", 0.2063, 0.2485, 0.7829], ["O", 0.8396, 0.6498, 0.9633], ["O", 0.4946, 0.0074, 0.8037], ["Ta", 0.4749, 0.171, 0.7848], ["Ta", 0.3199, 0.3486, 0.6729], ["Ta", 0.0668, 0.4936, 0.7959], ["N", 0.9653, 0.4731, 0.8413], ["Ta", 0.5065, 0.1671, 0.9315], ["O", 0.6902, 0.1024, 0.757], ["Ta", 0.3381, 0.3374, 0.9393], ["O", 0.3927, 0.427, 0.7791], ["N", 0.6669, 0.8407, 0.6442], ["N", 0.0181, 0.0268, 0.958], ["N", 0.6385, 0.8571, 0.9609], ["N", 0.0894, 0.9869, 0.6986], ["Ta", 0.7434, 0.4677, 0.7662], ["O", 0.2221, 0.6691, 0.8133], ["Ta", 0.9573, 0.0607, 0.8382], ["Ta", 0.5072, 0.5461, 0.8067], ["O", 0.9115, 0.3664, 0.6921], ["Ta", 0.8048, 0.4939, 0.8332], ["O", 0.3657, 0.8006, 0.7658], ["O", 0.1992, 0.851, 0.6437], ["O", 0.1772, 0.3284, 0.9599], ["O", 0.5202, 0.8295, 0.6872], ["N", 0.1282, 0.8495, 0.7409], ["Ta", 0.9676, 0.1504, 0.9363], ["O", 0.0489, 0.2377, 0.856], ["N", 0.9505, 0.6578, 0.6942], ["O", 0.4653, 0.4817, 0.9615], ["O", 0.1647, 0.3923, 0.7947], ["O", 0.1587, 0.8522, 0.9611], ["N", 0.8568, 0.1036, 0.692], ["O", 0.1926, 0.8102, 0.8635], ["O", 0.6992, 0.6983, 0.6931], ["O", 0.5492, 0.3347, 0.7608], ["N", 0.3275, 0.1818, 0.6451], ["Ta", 0.4719, 0.3692, 0.8714], ["O", 0.9743, 0.4548, 0.6438], ["Ta", 0.1507, 0.3588, 0.8868], ["O", 0.5072, 0.0221, 0.9582], ["N", 0.6337, 0.1294, 0.6955], ["Ta", 0.9834, 0.2863, 0.6643], ["O", 0.6219, 0.6678, 0.8777], ["O", 0.6398, 0.2952, 0.6405], ["N", 0.8336, 0.1577, 0.6402], ["O", 0.842, 0.9104, 0.8619], ["O", 0.3271, 0.1841, 0.8008], ["Ta", 0.1786, 0.0032, 0.6609], ["Ta", 0.9931, 0.0943, 0.7189], ["O", 0.0995, 0.0141, 0.8456], ["Ta", 0.1963, 0.9752, 0.8759], ["N", 0.6639, 0.281, 0.8032], ["Ta", 0.56, 0.6796, 0.6722], ["O", 0.3903, 0.5198, 0.6916], ["O", 0.9729, 0.554, 0.9041], ["N", 0.4245, 0.4729, 0.8423], ["N", 0.6711, 0.3407, 0.954], ["O", 0.4817, 0.5025, 0.6447], ["N", 0.5129, 0.008, 0.6467], ["N", 0.484, 0.7914, 0.9082], ["O", 0.6684, 0.3903, 0.6889], ["Ta", 0.8273, 0.7469, 0.8832], ["O", 0.3591, 0.4488, 0.8989], ["Ta", 0.1513, 0.9823, 0.938], ["Ta", 0.412, 0.8035, 0.8077], ["O", 0.5208, 0.7211, 0.7973], ["O", 0.7761, 0.6071, 0.9109], ["O", 0.3386, 0.9977, 0.6875]]}, "definitions": "The barrier for holes is the channel's valence edge less the insulator's, and that for electrons is the insulator's conduction edge less the channel's. By our own rule, the glass's valence edge passes over one filled level for every 20 anions, which in oxides usually puts it 0.2 to 0.7 eV under the highest, and with nitrogen can put it further. Its conduction edge passes over up to as many empty levels that are spread over fewer than ten atoms.", "run_times": ["r²SCAN and HSE06 on the channel's crystal (4 atoms): 11 s on 16 vCPUs (Intel Xeon).", "melt, quench and vibrations of the glass with PET-MAD, 6 runs (98 atoms): 1,614 to 2,679 s each on 4 vCPUs (AMD EPYC).", "r²SCAN relaxation of the glass in the DFT code, 6 runs (98 atoms): 198 to 735 s each on 16 vCPUs (AMD EPYC, Intel Xeon).", "levels of the glass in the DFT code, once with HSE06 and twice with dielectric-dependent PBE0, 6 runs (98 atoms): 195 to 745 s each on 16 vCPUs (AMD EPYC, Intel Xeon).", "melt and quench of the insulator on the channel with PET-MAD, 10 runs (284 atoms): 784 to 1,603 s each on 16 vCPUs (AMD EPYC, Intel Xeon).", "r²SCAN relaxation of the stack in the DFT code, 10 runs (374 atoms): 345 to 766 s each on 16 vCPUs (AMD EPYC)."]}